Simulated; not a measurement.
{"formula": "Hf2Se", "space_group": "P6_3/mmc", "property": "phonon-limited electrical resistivity", "method": {"name": "Harmonic phonons and their coupling to the electrons by linear response in r²SCAN, without spin–orbit coupling, and then the Boltzmann equation, whose result our own script scales to the converged plasma energy", "program": "dft", "known_error": "In our tests it gave 0.35 to 1.6 times the measured resistivities of 37 compounds, and typically 0.85 times."}, "notes": ["The mesh of phonons stands for a supercell 12 Å wide. The electrons' smearing of 0.4 eV, with which the phonons were calculated, can hide a weak charge-density wave. For the sums over the Fermi surface, the phonons and their coupling were interpolated onto a much denser mesh.", "The resistivity that is given without an axis is the inverse of the conductivity's mean over directions, the mean free path is a mean too, and the plasma energy a root mean square.", "The wire is a square one along the best of three directions at right angles, whose walls scatter every electron diffusely. Wires in other directions may differ: in our two tests on cubic metals, they gave up to 7% more in NiAl, and about twice as much in ReO₃.", "In our tests on 20 superconductors, λ in r²SCAN was typically 1.5 times the value inferred from experiment."], "caution": "Some of these results are doubtful; see the notes after them.", "values": {"resistivity_300K_microohm_cm": 63, "resistivity_by_axis_300K_microohm_cm": {"a": 50, "c": 130}, "resistivity_rise_300K_percent_per_K": 0.35, "resistivity_77K_microohm_cm": 12, "resistivity_of_8nm_wire_along_best_of_three_axes_300K_microohm_cm": 75, "current_weighted_mean_free_path_300K_nm": 5.6, "drude_lifetime_300K_fs": 16, "electronic_thermal_conductivity_by_wiedemann_franz_300K_W_per_m_K": 12, "plasma_energy_eV": 2.2, "plasma_energy_by_axis_eV": {"a": 2.5, "c": 1.5}, "root_mean_square_fermi_speed_1e6_m_per_s": 0.33, "states_of_both_spins_at_fermi_level_per_eV_per_atom": 0.37, "electron_phonon_coupling_lambda": 0.26, "transport_electron_phonon_coupling": 0.28, "phonon_energy_below_which_half_of_the_transport_coupling_lies_meV": 12, "phonon_energy_below_which_half_of_the_resistivity_at_77K_lies_meV": 11}, "structure": {"cell": {"a": 3.444, "c": 12.197}, "sites": [["Hf", "4f", "1/3", "2/3", 0.094], ["Se", "2b", 0, 0, 0.25]], "relaxed_in": "r²SCAN", "starting_structure": "a calculated one from the Materials Project"}, "ground_state": {"method": "r²SCAN", "program": "dft", "energy_above_hull_meV_per_atom": 0, "magnetic_order": "none"}, "notes_on_the_results": {"notes": ["In μΩ cm, the resistivity is 1207 times the transport coupling, λ_tr, over the square of the plasma energy in eV, times 0.98 for how fully 300 K excites the phonons, and times 0.96 for the rest: the current favours the states that scatter least, and the bands change within kT of the Fermi level. The rise with temperature and the value at 77 K are by Ziman's formula, which at 77 K lay 10 to 80% above the full Boltzmann equation in our tests.", "The mean free path isn't scaled to the converged plasma energy, and its convergence with the mesh for the Fermi surface wasn't checked. With an eighth of the points on the mesh for the Fermi surface, the resistivity comes out within 1%, and the wire's differs by under 1%. The full mesh's density of states is within 3% of the converged one. The phonons' own mesh wasn't refined. At q = (0, 0, 0.5) and q = (0.5, 0, 0.5) in the reciprocal axes of the cell that is given, where a distortion would double the primitive cell, the phonons are merely interpolated, so an instability there could be missed."]}, "run_times": {"this_property": ["r²SCAN single point, 2 runs (6 atoms): 5 s (98 k-points) and 6 s (784 k-points) on 4 vCPUs.", "r²SCAN relaxation (6 atoms, 363 k-points, 3 steps): 11 s on 4 vCPUs (AMD EPYC).", "r²SCAN DFPT electron–phonon coupling with its ground state, Boltzmann resistivity and Eliashberg equations (6 atoms, 432 k-points, 16-point q-mesh, 8,192-point fine k- and q-mesh): 11 min on 60 vCPUs (AMD EPYC).", "Together these used 11 vCPU-hours."]}}